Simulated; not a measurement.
{"formula": "HfCuZnSn", "space_group": "Pmmm", "property": "plasma frequency and Fermi velocity", "method": {"name": "r²SCAN", "program": "The DFT code and BoltzTraP2 26.3.1", "known_error": "In our tests on 28 metals, its plasma frequencies missed the measured ones by 13% in the median and were mostly too high, most of all in the magnets Fe and FeSn, at 1.7 and 2.6 times the measured."}, "notes": ["BoltzTraP2 interpolated the bands from 474 irreducible k-points. The sums over the Fermi surface are at 300 K, without spin–orbit coupling. The plasma frequency is Drude's, unscreened. All electrons are taken to have one mean free path λ, which isn't calculated. Correlations that make electrons heavier are left out.", "The remaining notes are on the crystal's structure and ground state.", "r²SCAN puts grey tin, the reference for Sn, about 0.1 eV per atom too far below white tin, the metal (against the real difference in Mehl et al., arXiv:2010.07168). So a metal's formation energy can be about 0.1 eV too high for each Sn atom, as our fit to measured intermetallics also finds, with a wide scatter. That changes its energy above the hull only where elemental Sn is a competing phase."], "values": {"plasma_frequency_eV": 5.08, "rms_fermi_velocity_1e5_m_per_s": 7.56, "resistivity_times_mean_free_path_1e-16_ohm_m2": 15.3, "lowest_plasma_frequency_eV": 4.96, "highest_plasma_frequency_eV": 5.3, "resistivity_times_mean_free_path_along_best_axis_1e-16_ohm_m2": 13.9, "resistivity_times_mean_free_path_along_worst_axis_1e-16_ohm_m2": 16.3}, "structure": {"cell": {"a": 4.081, "b": 4.079, "c": 4.128}, "sites": [["Hf", "1a", 0, 0, 0], ["Cu", "1g", 0, 0.5, 0.5], ["Zn", "1f", 0.5, 0.5, 0], ["Sn", "1d", 0.5, 0, 0.5]], "relaxed_in": "r²SCAN", "starting_structure": "a calculated one from the Alexandria database"}, "ground_state": {"method": "r²SCAN", "program": "dft", "energy_above_hull_meV_per_atom": 54, "magnetic_order": "none"}, "notes_on_the_results": {"notes": ["The plasma frequency is 5.30 eV along a, 4.99 along c and 4.96 along b, with a root mean square of 5.08. On their own k-mesh, these sums have 0.30 states per eV and atom at the Fermi level.", "The resistivity times λ is 13.9 × 10⁻¹⁶ Ω m² along a, 15.9 along c and 16.3 along b, with a harmonic mean of 15.3."]}, "run_times": {"this_property": ["r²SCAN single point with band energies, 3 runs (4 atoms, 640 k-points): from 12 s (bands at 189 k-points) to 16 s (bands at 320 k-points) on 4 vCPUs (AMD EPYC), summing to 44 s.", "BoltzTraP2, band interpolation and Boltzmann transport, 2 runs (4 atoms, 3 bands): 8 s (189 irreducible k-points) and 8 s (474 irreducible k-points) on 4 vCPUs (AMD EPYC).", "Together these used 4.0 vCPU-minutes."]}}